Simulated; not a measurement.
{"formula": "Zn(N3)2", "space_group": "C2", "property": "refractive index and optical absorption", "method": {"name": "r²SCAN by independent particles, moved to HSE06's gap, without excitons, local fields, phonons or spin–orbit coupling", "program": "dft", "known_error": "In our tests on 54 crystals with direct gaps over 1.2 eV, it missed the refractive index measured below the gap by 3% on average, while Abbe numbers were about a quarter too high, and absorption near the edge was often only half the measured."}, "notes": ["Local fields, which are strong in a molecule or a molecular ion, would lower the index most along its bonds, and can halve the birefringence.", "Coordinates of k are in the reciprocal axes of the conventional cell.", "The remaining notes are on the crystal's structure and ground state.", "r²SCAN makes azides too stable beside N₂. So an azide can seem stable though the real one would release energy by giving off N₂.", "The gap in r²SCAN is typically 20 to 30% too narrow, by our tests."], "structure": {"cell": {"a": 10.97, "b": 5.635, "c": 7.185, "beta": 117.37}, "sites": [["Zn", "4c", 0.1412, 0, 0.931], ["N", "2a", 0, 0.4399, 0], ["N", "2a", 0, 0.641, 0], ["N", "2a", 0, 0.8579, 0], ["N", "2b", 0, 0.1806, 0.5], ["N", "4c", 0.0848, 0.1899, 0.6738], ["N", "4c", 0.1555, 0.6727, 0.4965], ["N", "4c", 0.1875, 0.6871, 0.6706], ["N", "4c", 0.2191, 0.7072, 0.856]], "relaxed_in": "r²SCAN", "starting_structure": "a calculated one from the Materials Cloud three-dimensional crystals database, as copied in the data set Massive Atomic Diversity"}, "values": {"refractive_index_at_long_wavelengths": 1.86, "electronic_permittivity": 3.44, "refractive_index_at_589_nm": 1.9, "refractive_index_at_589_nm_by_polarisation": {"along a": 1.57, "along b": 1.82, "perpendicular to the ab plane": 2.26}, "birefringence_at_long_wavelengths": 0.641, "birefringence_at_589_nm": 0.7, "abbe_number": 25, "onset_of_direct_absorption_at_1_per_μm_eV": 5.25, "onset_above_band_gap_eV": 0.26, "onset_of_direct_absorption_at_10_per_μm_eV": 5.35, "direct_absorption_at_589_nm_per_μm": 0, "efficiency_of_an_ideal_solar_cell_0.5_μm_thick_by_direct_absorption_percent": 0.0}, "ground_state": {"method": "r²SCAN", "program": "dft", "energy_above_hull_meV_per_atom": 415, "magnetic_order": "none"}, "notes_on_the_results": {"notes": ["Every transition is moved up by 1.00 eV, which makes the least direct gap 5.01 eV, as in HSE06. The band gap in HSE06 is 4.98 eV, and without phonons nothing is absorbed between the two.", "The transition across r²SCAN's least direct gap, at the zone-boundary point k = (1, 0, 0), is weak: its Kane energy 2|p|²/m is 0.04 eV, as a mean over polarisations. The first transition at that point whose mean Kane energy is 1 eV or more lies 0.29 eV higher.", "The polarisations' onsets lie close together: their spread, from where one reaches 1 per μm to where all do, is 0.07 eV.", "Up to 12 eV, the mean ε₂, smoothed, has a peak of 9.9 at 6.8 eV.", "The onsets share the error of HSE06's gap. In our tests on crystals other than halides to which it gave 4 to 6 eV, HSE06 missed 14 measured band gaps by 0.4 eV on average, nearly always too narrow, and 28 edges of absorption by as much, either way."]}, "run_times": {"this_property": ["HSE06 single point with band energies (14 atoms, 30 k-points, bands at 2 k-points): 15 s on 16 vCPUs (AMD EPYC).", "r²SCAN single point with independent-particle optics, 2 runs (14 atoms, 100 k-points): 20 s (1 k-point for the optics, 25 empty bands) and 3.8 min (43 empty bands) on 4 vCPUs (AMD EPYC).", "Together these used 20 vCPU-minutes."]}}